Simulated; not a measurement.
{"material": "amorphous SiO₂/largely crystalline HfO₂ with an oxide layer of 75% Mg and 25% Ba", "family": "dipole layers between amorphous silica and largely crystalline hafnia", "design": {"dopant": "Mg", "codopant": "Ba", "share": 25}, "added_cations_1e14_per_cm2": {"Ba": 1.81, "Mg": 5.44}, "method": "Learned potentials made this structure. NEP89 quenched the two films, and PET-MAD relaxed them, and then, with every mass set to 25 u, melted the middle of the stack at 5000 K, held it at 3200 K for 4.5 ps, cooled it to 1400 K in 9 ps and then to 100 K, and relaxed it. r²SCAN at 500 eV (PAW, Γ point, dipole correction) then relaxed it for up to 12 steps, towards 0.12 eV/Å. Atoms tagged 0 stayed where the potentials put them, and those tagged 2 moved as one body. The undoped stacks' and crystalline oxides' values were calculated beforehand in the DFT code, with the same PAW files. A threshold shift is the vacuum step of a blank, which is the same stack with a layer of HfO₂, less this stack's.", "check_against_measurements": "This method missed its check: for six elements, differences between mean shifts were 0.32 V off, where 0.25 was allowed and predicting no change gives 0.44. That supports a large change's direction, and not its size. The other quantities are unchecked. No measured shift was compared for Ba.", "limits": "There is no silicon channel, gate metal or fixed charge, and the layer was put at the interface by hand. The potentials have no explicit long-range electrostatics. PET-MAD's energies favour large dipoles more than r²SCAN's do, so it probably exaggerates differences between layers. The slab's free faces can set its gap. The melt's height is fixed by an assumed volume for each oxide, which the added thickness mostly repeats.", "note": "This is one small glass. Its step scatters from glass to glass by 0.6 to 1.2 V, depending on the layer, so only the mean of many is a prediction. A state's shares are as the DFT code divides it among the atoms, and another division would give other shares.", "zero_of_the_shifts": "The blank only adds HfO₂ to HfO₂, which should shift nothing, yet its vacuum step lies 0.26 ± 0.05 V from that of the stack with no layer, for an unknown cause. So the zero of these shifts is unsure by about that much, and those from the blank were mostly more negative than the measured ones.", "threshold_shift_of_all_cells_V": {"mean": -0.705, "standard_error": 0.079, "cells": 128, "mean_from_the_stack_with_no_layer": -0.441}, "r2SCAN": {"vacuum_step_hafnia_less_silica_eV": -0.602, "slab_gap_eV": 4.003, "highest_filled_state_shares": {"O": 0.95, "Si": 0.0, "Hf": 0.04, "Mg": 0.0, "Ba": 0.0}, "lowest_empty_state_shares": {"O": 0.51, "Si": 0.02, "Hf": 0.42, "Mg": 0.04, "Ba": 0.02}, "threshold_shift_V": -1.228, "largest_force_left_eV_per_angstrom": 0.517, "dopants": {"Ba": {"effective_coordination_number": 6.11, "oxygen_bond_angstrom": 2.777, "share_of_its_oxygens_on_Si": 0.5, "share_of_its_oxygens_on_Hf": 0.67}, "Mg": {"effective_coordination_number": 4.01, "oxygen_bond_angstrom": 1.984, "share_of_its_oxygens_on_Si": 0.72, "share_of_its_oxygens_on_Hf": 0.44}}, "Si_O_Si_bridges": 41, "oxygens_on_one_Si": 14, "O_O_bonds": 0}, "structure_from_the_learned_potentials": {"cell_angstrom": [10.5, 10.5, 28.0], "elements": "O O Si O O Si O O O O Si Si O Si O O Si Si Si O Si O O O Si Si O O O O Si Si O O O O Si O O O O O Si O Si Si O Si O O O O Si O O O O O O O O Si O Si Si Si O O Si O O O O O Hf O O O O O O Hf Hf Hf Hf O Hf Hf O O O O O O O Hf O Hf O O O O O O Hf O Hf Hf O O Hf O Hf O O O O O Hf Hf Hf O O Hf O O O Hf O O O Hf Hf O O Hf O O O O Hf Hf O O O O Mg O O Mg Ba O Mg Mg Mg O O Ba Mg O", "tags": "1001110011011110011100101001010001101000000101000011000101100111111101012112212121111221111122222121122112221122212211111111222211122122121122221111111111111111", "positions_angstrom": [[8.632, 3.676, 11.986], [4.109, 6.675, 7.216], [1.584, 4.051, 7.739], [10.178, 9.675, 14.861], [8.979, 5.888, 16.893], [1.082, 4.968, 10.678], [2.352, 7.379, 5.463], [8.678, 5.124, 7.356], [2.74, 1.731, 9.808], [8.586, 3.301, 9.424], [1.629, 8.667, 6.183], [7.564, 8.488, 12.511], [6.582, 4.429, 10.821], [1.721, 8.693, 9.385], [6.581, 9.569, 11.801], [1.655, 8.47, 7.81], [7.398, 9.168, 8.272], [3.791, 4.045, 15.693], [9.451, 9.719, 10.638], [5.29, 0.968, 13.025], [3.836, 0.393, 6.041], [2.869, 3.189, 7.271], [5.341, 3.64, 16.048], [0.127, 3.354, 7.575], [3.198, 6.839, 11.379], [7.943, 5.652, 5.992], [7.91, 9.407, 5.172], [0.268, 9.179, 9.872], [6.96, 10.434, 7.352], [2.212, 7.386, 10.2], [5.672, 6.67, 7.636], [6.789, 10.482, 5.731], [5.194, 10.15, 5.491], [2.911, 9.729, 9.637], [3.426, 7.687, 12.673], [5.534, 3.272, 6.397], [9.014, 8.584, 15.05], [0.074, 8.82, 5.695], [6.182, 8.06, 8.331], [6.534, 6.389, 6.304], [7.602, 4.289, 5.12], [2.514, 9.981, 5.789], [3.943, 3.288, 6.042], [5.028, 0.531, 10.237], [9.007, 8.393, 5.898], [5.942, 0.577, 11.619], [3.984, 0.674, 7.646], [2.973, 6.073, 6.21], [8.116, 2.613, 7.023], [3.692, 1.853, 5.287], [10.205, 5.673, 10.789], [1.747, 4.655, 9.238], [9.042, 3.619, 7.871], [3.614, 4.779, 5.388], [7.008, 1.477, 5.087], [4.596, 6.306, 10.713], [8.846, 6.849, 5.345], [2.262, 5.485, 11.771], [9.907, 0.532, 11.499], [8.65, 8.45, 7.496], [5.913, 5.393, 8.604], [3.732, 0.549, 9.268], [9.033, 8.62, 11.772], [7.658, 3.18, 10.795], [2.914, 2.92, 10.871], [5.244, 4.982, 10.056], [9.226, 5.87, 19.309], [4.113, 3.824, 10.17], [7.038, 2.917, 5.857], [8.155, 9.759, 9.603], [1.665, 5.462, 6.961], [7.056, 1.724, 11.115], [0.501, 5.915, 22.907], [8.976, 3.253, 16.111], [0.326, 2.896, 15.581], [8.142, 7.656, 20.898], [5.421, 0.661, 21.093], [3.244, 2.72, 12.412], [8.186, 2.404, 22.852], [6.922, 8.611, 18.671], [0.496, 2.415, 22.912], [1.969, 7.764, 18.881], [9.07, 4.157, 18.165], [7.235, 0.072, 19.003], [2.185, 3.973, 18.817], [0.494, 9.417, 22.913], [6.894, 4.155, 22.48], [5.159, 7.542, 18.525], [7.273, 6.905, 12.512], [3.419, 7.619, 17.587], [2.856, 2.871, 15.066], [1.766, 1.952, 18.735], [8.142, 4.153, 20.894], [8.186, 9.401, 22.858], [5.421, 4.16, 21.09], [1.644, 7.666, 22.484], [0.171, 0.663, 21.096], [0.023, 0.751, 18.483], [2.892, 7.672, 20.897], [0.529, 1.046, 16.531], [5.672, 0.785, 18.094], [8.142, 0.652, 20.9], [5.421, 7.664, 21.092], [7.159, 3.62, 18.18], [1.675, 9.843, 15.91], [0.169, 7.665, 21.097], [4.306, 2.411, 21.379], [6.892, 7.656, 22.483], [9.475, 9.46, 19.272], [3.72, 5.263, 14.607], [1.642, 0.665, 22.487], [8.191, 5.9, 22.853], [9.557, 2.41, 21.381], [4.16, 2.775, 19.094], [5.745, 2.409, 22.907], [2.937, 9.417, 22.857], [3.339, 4.49, 17.207], [9.708, 2.489, 19.258], [5.37, 4.305, 18.128], [8.843, 7.632, 18.333], [0.308, 6.262, 16.007], [8.494, 0.73, 17.722], [0.304, 7.594, 17.701], [3.52, 0.668, 18.477], [2.892, 4.163, 20.894], [2.942, 5.916, 22.848], [2.94, 2.418, 22.856], [9.559, 5.909, 21.381], [1.706, 5.855, 19.223], [0.139, 2.11, 13.773], [4.592, 5.808, 19.35], [9.555, 9.412, 21.384], [6.891, 0.656, 22.484], [8.405, 8.505, 16.529], [5.748, 5.909, 22.904], [4.309, 5.912, 21.375], [5.978, 6.182, 17.295], [0.171, 4.16, 21.096], [0.608, 4.187, 17.382], [0.85, 4.776, 14.734], [1.647, 4.163, 22.482], [4.305, 9.413, 21.382], [5.744, 9.408, 22.91], [2.892, 0.67, 20.9], [9.558, 7.089, 14.641], [3.368, 0.246, 16.56], [0.314, 0.186, 13.338], [7.739, 8.979, 14.076], [4.214, 9.37, 19.312], [10.135, 2.448, 11.959], [6.958, 1.455, 15.827], [1.224, 3.363, 11.172], [2.323, 4.182, 13.467], [3.509, 1.33, 13.791], [3.126, 7.106, 14.426], [1.697, 7.771, 15.485], [1.63, 9.852, 18.359], [7.172, 5.675, 15.077], [8.517, 5.695, 11.645], [2.121, 10.489, 14.109]]}, "structure_after_r2SCAN": {"cell_angstrom": [10.5, 10.5, 28.0], "elements": "O O Si O O Si O O O O Si Si O Si O O Si Si Si O Si O O O Si Si O O O O Si Si O O O O Si O O O O O Si O Si Si O Si O O O O Si O O O O O O O O Si O Si Si Si O O Si O O O O O Hf O O O O O O Hf Hf Hf Hf O Hf Hf O O O O O O O Hf O Hf O O O O O O Hf O Hf Hf O O Hf O Hf O O O O O Hf Hf Hf O O Hf O O O Hf O O O Hf Hf O O Hf O O O O Hf Hf O O O O Mg O O Mg Ba O Mg Mg Mg O O Ba Mg O", "tags": "1001110011011110011100101001010001101000000101000011000101100111111101012112212121111221111122222121122112221122212211111111222211122122121122221111111111111111", "positions_angstrom": [[8.664, 3.772, 12.007], [4.109, 6.675, 7.216], [1.584, 4.051, 7.739], [10.378, 9.336, 14.143], [9.113, 5.355, 16.424], [1.189, 4.971, 10.665], [2.352, 7.379, 5.463], [8.678, 5.124, 7.356], [2.68, 1.667, 9.717], [8.64, 3.339, 9.441], [1.629, 8.667, 6.183], [7.46, 8.399, 12.331], [6.446, 4.266, 10.82], [1.804, 8.633, 9.405], [6.554, 9.54, 11.639], [1.655, 8.47, 7.81], [7.398, 9.168, 8.272], [3.931, 3.553, 15.426], [9.464, 9.629, 10.526], [5.49, 0.945, 12.959], [3.836, 0.393, 6.041], [2.869, 3.189, 7.271], [5.442, 2.99, 15.683], [0.127, 3.354, 7.575], [3.307, 6.783, 11.511], [7.943, 5.652, 5.992], [7.91, 9.407, 5.172], [0.323, 9.062, 9.869], [6.96, 10.434, 7.352], [2.305, 7.422, 10.356], [5.672, 6.67, 7.636], [6.789, 10.482, 5.731], [5.194, 10.15, 5.491], [3.003, 9.676, 9.626], [3.669, 7.418, 12.893], [5.534, 3.272, 6.397], [9.229, 8.28, 14.469], [0.074, 8.82, 5.695], [6.182, 8.06, 8.331], [6.534, 6.389, 6.304], [7.602, 4.289, 5.12], [2.514, 9.981, 5.789], [3.943, 3.288, 6.042], [5.072, 0.646, 10.18], [9.007, 8.393, 5.898], [6.058, 0.612, 11.508], [3.984, 0.674, 7.646], [2.973, 6.073, 6.21], [8.116, 2.613, 7.023], [3.692, 1.853, 5.287], [10.335, 5.704, 10.758], [1.781, 4.686, 9.203], [9.042, 3.619, 7.871], [3.614, 4.779, 5.388], [7.008, 1.477, 5.087], [4.62, 6.263, 10.694], [8.846, 6.849, 5.345], [2.355, 5.418, 11.776], [9.903, 0.483, 11.281], [8.65, 8.45, 7.496], [5.913, 5.393, 8.604], [3.75, 0.534, 9.248], [8.966, 8.493, 11.603], [7.698, 3.259, 10.811], [2.951, 2.864, 10.749], [5.222, 4.938, 10.021], [9.47, 5.207, 18.845], [4.059, 3.804, 9.994], [7.038, 2.917, 5.857], [8.164, 9.779, 9.55], [1.665, 5.462, 6.961], [7.225, 1.719, 11.09], [0.78, 5.252, 22.422], [9.117, 2.761, 15.707], [0.521, 2.493, 15.259], [8.42, 6.993, 20.413], [5.699, -0.002, 20.608], [3.394, 2.579, 12.233], [8.464, 1.741, 22.368], [7.237, 7.94, 18.03], [0.774, 1.752, 22.427], [2.389, 7.144, 18.312], [9.226, 3.51, 17.73], [7.523, -0.583, 18.505], [2.311, 3.345, 18.449], [0.772, 8.754, 22.428], [7.172, 3.492, 21.995], [5.491, 6.872, 17.902], [7.181, 6.832, 12.32], [3.78, 6.947, 16.809], [2.848, 2.503, 14.835], [2.013, 1.262, 18.312], [8.42, 3.49, 20.41], [8.464, 8.738, 22.373], [5.699, 3.498, 20.605], [1.922, 7.003, 21.999], [0.449, -0.0, 20.611], [0.267, 0.118, 18.006], [3.17, 7.009, 20.412], [0.696, 0.559, 16.061], [5.896, 0.014, 17.644], [8.42, -0.011, 20.415], [5.699, 7.001, 20.607], [7.338, 2.86, 17.769], [1.854, 9.505, 15.319], [0.447, 7.002, 20.612], [4.584, 1.748, 20.894], [7.17, 6.993, 21.998], [9.734, 8.836, 18.803], [3.904, 4.825, 14.426], [1.92, 0.002, 22.002], [8.469, 5.237, 22.368], [9.835, 1.747, 20.896], [4.448, 2.038, 18.665], [6.023, 1.746, 22.422], [3.215, 8.754, 22.372], [3.543, 3.905, 16.96], [9.896, 1.814, 18.798], [5.577, 3.598, 17.783], [9.166, 6.983, 17.938], [0.263, 6.088, 15.448], [8.725, 0.081, 17.214], [0.634, 6.829, 17.371], [3.74, 0.008, 17.991], [3.171, 3.5, 20.409], [3.22, 5.253, 22.363], [3.218, 1.756, 22.371], [9.837, 5.246, 20.896], [2.08, 5.273, 18.805], [0.359, 1.905, 13.403], [4.93, 5.239, 18.87], [9.833, 8.749, 20.899], [7.169, -0.007, 21.999], [9.229, 7.933, 16.044], [6.027, 5.246, 22.419], [4.587, 5.249, 20.89], [6.243, 5.459, 16.762], [0.449, 3.497, 20.611], [0.753, 3.444, 17.146], [0.924, 4.479, 14.517], [1.925, 3.5, 21.997], [4.583, 8.75, 20.898], [6.022, 8.746, 22.426], [3.17, 0.007, 20.416], [9.556, 6.748, 13.841], [3.588, -0.214, 16.032], [0.566, 0.061, 12.847], [7.776, 8.843, 13.908], [4.337, 8.584, 18.766], [10.125, 2.425, 11.743], [7.091, 0.896, 15.382], [1.303, 3.348, 11.115], [2.416, 3.989, 13.284], [3.656, 1.116, 13.572], [3.516, 6.731, 14.726], [1.731, 7.471, 15.052], [1.864, 9.207, 17.762], [7.286, 4.82, 14.557], [8.972, 6.091, 11.955], [2.324, 10.241, 13.574]]}, "run_times": ["melt and quench of 2 cells with the learned potential PET-MAD, 64 runs (160 atoms): 1,922 to 4,741 s each on 4 vCPUs (AMD EPYC, Intel Xeon).", "r²SCAN relaxation, 128 runs (160 atoms): 96 to 1,049 s each on 16 vCPUs (AMD EPYC, Intel Xeon).", "HSE06 single point, 4 runs (160 atoms): 416 to 700 s each on 16 vCPUs (AMD EPYC, Intel Xeon)."]}